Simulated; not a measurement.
{"formula": "AlTaO4", "space_group": "I4_1md", "property": "point defect", "of": {"defect": "interstitial Ta"}, "method": {"name": "DD-RSH-CAM supercell at one k-point, with the atoms held where r²SCAN left them after a search in PBEsol, and corrected for its size", "program": "VASP 6.6.1, with our DFT code for the band gap and the permittivities, and pydefect 0.10.1 for the correction"}, "notes": ["Charges from +5 to −1 were calculated, in a supercell of 96 atoms whose images lie 10.9 Å apart. There, at one mean-value k-point, away from Γ, VASP relaxed 20 defect structures with PBEsol, and then, with r²SCAN, the best at each charge that the defect held. A relaxation stops, often at its first step in the second functional, once it is predicted to gain under 4 meV more in the first or 8 meV in the second, and that gain is counted. One that runs out of steps may have up to 50 meV left. The size correction (after Kumagai and Oba) uses a static permittivity of 18 to 35 by axis.", "Each charge's spin was chosen at a k-point that splits degenerate levels, and in PBEsol unless another came close there, so a higher one may be the true one. Only its likeliest places were calculated, so a lower one may have been missed. Only the nearest neighbours are listed, so longer bonds may be left out.", "The remaining notes are on the crystal's structure and ground state.", "In a wide-gap oxide of Ti, V, Nb, Ta, Mo or W, the gap in r²SCAN is typically 0 to 15% below the measured edge of absorption, by our tests."], "caution": "Some of these results are doubtful; see the notes after them.", "structure": {"cell": {"a": 6.468, "c": 5.914}, "sites": [["Al", "4a", 0, 0, 0], ["Ta", "4a", 0, 0, 0.4895], ["O", "8b", 0, 0.1941, 0.7623], ["O", "8b", 0, 0.1997, 0.2486]], "relaxed_in": "r²SCAN", "starting_structure": "a calculated one from the Alexandria database"}, "values": {"host_band_gap_eV": 5.56, "stable_charges": null, "transition_levels": [{"charges": "+5/+4", "above_valence_band_eV": 3.99, "below_conduction_band_eV": 1.57}, {"charges": "+4/+2", "above_valence_band_eV": null, "below_conduction_band_eV": null}, {"charges": "+2/+1", "above_valence_band_eV": 4.39, "below_conduction_band_eV": 1.17}, {"charges": "+1/0", "above_valence_band_eV": 4.74, "below_conduction_band_eV": 0.82}, {"charges": "0/-1", "above_valence_band_eV": 5.03, "below_conduction_band_eV": 0.52}]}, "ground_state": {"method": "r²SCAN", "program": "our DFT code", "energy_above_hull_meV_per_atom": 42, "magnetic_order": "none"}, "notes_on_the_results": {"notes": ["VASP then ran DD-RSH-CAM on seven of the defect's structures and on the perfect cell, with the atoms held. Those are the states that were stable in r²SCAN or might become so, with any other spin that lay lowest in PBEsol but that neither of the two could hold, and the hybrid hasn't tested any other charge. The valence-band top is the perfect cell's highest level, moved by r²SCAN's step from its k-point to the true top, and the gap of 5.6 eV is DD-RSH-CAM's by our DFT code. These values leave out spin–orbit coupling, which narrows the ground state's gap by 0.03 eV. DD-RSH-CAM's share of exact exchange falls from 100% at short range to 23% at long range, which is the inverse of the crystal's electronic permittivity, and is half way between at 0.3 Å. Where a band edge is made of d levels whose shell isn't full, DD-RSH-CAM's gap can be far too wide: by 1 to 3 eV in the monoxides from MnO to NiO (Liu et al., 2020, J. Phys.: Condens. Matter 32, 015502). In our tests it is 0.7 eV too wide in TiO₂, whose shell is empty, and in LiCoO₂, whose cobalt has no moment, it is 6.5 eV where HSE06 gives 4.2.", "At a charge of +3 it was run only without spin, between two states that have spin. So a lower state there may have been missed, and the level that skips it isn't settled.", "As the Fermi level rises through the gap, the defect's charge seems to go from +5 to +4, then +2, then +1, then 0, then −1. (+5/+4) lies 3.99 eV above the valence-band top and 1.57 eV below the conduction-band bottom. (+4/+2) isn't settled, and came out 4.32 eV above the valence-band top and 1.23 eV below the conduction-band bottom. It takes more than one electron at once (negative U), and there the charge +3 lies 0.12 eV higher. (+2/+1) lies 4.39 eV above the valence-band top and 1.17 eV below the conduction-band bottom. (+1/0) lies 4.74 eV above the valence-band top and 0.82 eV below the conduction-band bottom. (0/−1) lies 5.03 eV above the valence-band top and 0.52 eV below the conduction-band bottom.", "Counting from the valence-band top, the study from r²SCAN's energies, in HSE06's gap of 4.3 eV, has (+5/+4) at 3.20 eV; (+4/+2) at 3.39 eV; (+2/+1) at 3.50 eV; (+1/0) at 3.86 eV; (0/−1) at 4.08 eV. That puts (+5/+4) 1.08 eV, (+4/+2) 0.89 eV, (+2/+1) 0.78 eV, (+1/0) 0.42 eV and (0/−1) 0.19 eV below HSE06's conduction-band bottom.", "At a charge of +2, with one unpaired electron and 79% of the atoms' spin on three Ta, it has 6 O at 2.01 to 2.13 Å. At a charge of +4, with one unpaired electron and 83% of the atoms' spin on two Ta, it has 6 O at 1.89 to 2.26 Å, and one Al atom has moved 1.6 Å away from it. At a charge of +1, it has 6 O at 2.06 to 2.12 Å. At a charge of +5, it has 6 O at 1.85 to 2.22 Å, and one Al atom has moved 1.6 Å away from it. At a charge of 0, with one unpaired electron and 71% of the atoms' spin on two Ta, it has 6 O at 2.06 to 2.16 Å and 1 Ta at 2.51 Å.", "At a charge of +4, DD-RSH-CAM leaves a force of 0.8 eV/Å, net of any in the perfect cell, on an atom, so that state might gain up to some tenths of an eV by relaxing.", "Where Ta has a partly filled d or f shell, its levels are less sure, since its structures and spins come from semilocal functionals, and a hybrid too can misplace such a shell. At a charge of +5 the correction for the cell's size is 2.4 eV. It takes the charge as a point, and hasn't been tested here at so high a charge, so what rests on that state is less sure than usual.", "In the study in r²SCAN, the last electron at a charge of −1 is bound hardly more deeply, if at all, than one that traps itself in the perfect crystal, which gains 0.26 eV with its self-interaction avoided. So it may belong or pass to the host, and that charge may not be stable.", "The remaining notes are on the crystal's structure and ground state.", "The crystal lies 42 meV per atom above another structure of this formula, a measured one (COD 9004254) in space group Pbcn."], "on_the_method": {"known_error": "This sort of defect wasn't checked systematically, but donors' levels deeper than 0.1 eV were 0.4 eV from measured ones on average, and anion vacancies' 0.2 eV."}}, "run_times": {"this_property": ["Our DFT code, r²SCAN DFPT permittivity and Born charges with their ground state (12 atoms, 72 k-points, further k-points of its own for the field's response): 44 s on 4 vCPUs (Intel Xeon).", "Our DFT code, RPA@r²SCAN dielectric matrix at one q-point with its ground state (12 atoms, 4 k-points, 1,110 empty bands, 150 eV screening cutoff): 38 s on 16 vCPUs (Intel Xeon).", "Our DFT code, DD-RSH-CAM single point (12 atoms, 45 k-points): 11 s on 16 vCPUs (Intel Xeon).", "Our DFT code, r²SCAN single point (12 atoms, 72 k-points): 15 s on 4 vCPUs (Intel Xeon).", "Our DFT code, HSE06 single point (12 atoms, 45 k-points): 11 s on 16 vCPUs (AMD EPYC).", "Our DFT code, r²SCAN single point with band energies (12 atoms, 192 k-points, bands at 4 k-points): 7 s on 4 vCPUs (Intel Xeon).", "Our DFT code, r²SCAN DFPT Γ-point phonons, permittivity and Born charges with their ground state (12 atoms, 72 k-points, further k-points of its own for the field's response): 22 s on 16 vCPUs (AMD EPYC).", "pydefect, finite-size charge corrections, 31 runs: 2 to 3 s each on 4 vCPUs, summing to 71 s.", "Its runs, timed or not, include those on the perfect crystal, and the semilocal search for the defect's structures."]}}